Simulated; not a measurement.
{"formula": "Ba2Ti6O13", "space_group": "C2/m", "property": "band gap", "method": {"name": "HSE06, without phonons or spin–orbit coupling", "program": "dft", "known_error": "In our tests on seven magnetic oxides of Ti or V, HSE06's gap was 0.9 to 2.2 eV wider than the measured one."}, "notes": ["Whether the gap is direct is judged in the zone of the magnetic cell, which is twice as large as the crystal's primitive cell and folds its bands.", "HSE06 can hold up moments and open a false gap in a compound that is really a metal, as many with one d electron or a mixed valence are.", "The remaining notes are on the crystal's structure and ground state.", "A non-collinear magnetic order, of which none was calculated, may be lower.", "r²SCAN+U can choose the wrong magnetic order, or give one to a crystal that really has none.", "A U can give moments to a compound with one d electron that really has none, as it does the metal SrVO₃, and VO₂, whose ions really pair."], "caution": "The crystal's structure or ground state is in some doubt; see the notes after the results.", "structure": {"cell": {"a": 15.177, "b": 3.954, "c": 9.086, "beta": 98.39}, "sites": [["Ba", "4i", 0.4491, 0, 0.2246], ["Ti", "4i", 0.1206, 0, 0.0991], ["Ti", "4i", 0.1688, 0, 0.4435], ["Ti", "4i", 0.2472, 0, 0.7787], ["O", "2a", 0, 0, 0], ["O", "4i", 0.0709, 0, 0.3011], ["O", "4i", 0.13, 0, 0.6202], ["O", "4i", 0.1697, 0, 0.9201], ["O", "4i", 0.2357, 0, 0.2461], ["O", "4i", 0.2996, 0, 0.57], ["O", "4i", 0.3754, 0, 0.8896]], "relaxed_in": "r²SCAN+U (U = 1.4 eV on Ti)", "starting_structure": "a calculated one from the Materials Project"}, "values": {"band_gap_eV": 1.38, "gap_type": "indirect", "least_direct_gap_eV": 1.47, "sizes_of_the_largest_moments_within_atomic_spheres_μB": {"Ti": 0.5}}, "ground_state": {"method": "r²SCAN+U", "program": "dft", "energy_above_hull_meV_per_atom": 0, "band_gap_eV": 0.79, "magnetic_order": "antiferromagnetic"}, "notes_on_the_results": {"notes": ["The remaining notes are on the crystal's structure and ground state.", "One compound that might be among its lowest competing phases, BaTi₇O₁₄ (from the Materials Project, space group P-1, with 88 atoms in its primitive cell), went uncalculated, so the energy above the hull may be too low."]}, "run_times": {"this_property": ["HSE06 single point with band energies (42 atoms, 18 k-points, bands at 6 k-points, spin-polarised): 21 min on 32 vCPUs (AMD EPYC)."]}}